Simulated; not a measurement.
{"film": "amorphous In–Ga oxide (In:Ga = 1:2)", "defect": "an oxygen vacancy", "method": "Plane-wave PAW DFT in VASP 6.6.1, with the potentials In_d, Ga_d_GW, Zn, O and H, at 450 eV, in a periodic amorphous cell of about 72 metal atoms, made self-consistent at the one k-point (¼, ¼, ¼). Each run begins with a rough one in PBEsol, which in a charged cell gives a BRMIX warning, as it starts from neutral atoms. Every run is a single point at a structure that r²SCAN relaxed in our DFT code, in a cell that a learned potential had quenched. A defect's structure is a minimum from a search about one site. It needn't be the lowest there, nor its charge the stable one. The cell has one defect for about 100 O, and a uniform background cancels any charge. Its O are matched to the perfect film's by the least movement, which also names any vacant site, and a distance from the defect is from the nearest of that site and its H. The O K edge is the absorption of X-rays by one O's 1s electron, in the dipole approximation, as the mean of three polarisations. The cell is made self-consistent, without spin, with a whole 1s electron or half of one taken from that O and from the cell, in the meta-GGA r²SCAN or LAK. With that density held, the empty levels are found at four special k-points. A line's energy is its level, plus the cost in total energy of the whole hole in the same functional, plus one constant for each method, which puts crystalline ZnO's highest peak at 537.6 eV, the median of seven published spectra, which span 1.1 eV. Lines are Gaussians, 1 eV wide at half height, and there are no vibrations or excitations of a second electron. Everything is for 528 to 548 eV. The edge is where the cross-section first reaches 0.25 Mb, the mean energy is weighted by it, and a peak is a maximum that stands out by 3% of the highest. An initial-state shift is the depth of r²SCAN's 1s level with no hole, less the mean in the perfect cell. For that, the levels of the half of the atoms that lie furthest from the defect are aligned with the perfect cell's. The O is the hydroxyl's, or at a vacancy the one within 4 Å whose level the vacancy changes most, up or down. It's compared with the O at the same site of the perfect film. A film's spectrum would be the mean over all its O. In, Ga and Zn count as bonded to O within 2.65, 2.35 and 2.5 Å, and to H within 2.45, 2.2 and 2.25, and H to O within 1.3.", "film's_making": "The film is modelled by 8 cubic, periodic and stoichiometric cells of 180 atoms, with no surface and no hydrogen of their own. A learned potential cooled each from a melt, at 10 K/ps from 1,900 to 700 K, at no pressure. r²SCAN relaxed the cells to zero pressure, though a cube keeps a shear stress of about 1 GPa, and aged them: it put a vacancy (neutral, and +2) or a proton at each O, or a hydride beside each metal atom, relaxed, undid that and relaxed again, and kept any form that was over 0.04 eV lower with no O–O or metal–metal bond. A wider search can still find lower ones. A sputtered or ALD film isn't made so, and its structure may differ.", "known_errors": "At three sites in r²SCAN with a whole hole, a 3×3×3 mesh in place of the four k-points changed the cross-section by 1% on average, and moved the edge and peaks by at most 0.1 eV, though a faint peak can come or go. No larger cell was tried, and no second code has repeated a spectrum.", "lab_check": "Six measured peaks of crystalline β-Ga₂O₃, In₂O₃ and Mg(OH)₂ were compared with our nearest ones. On the scale that we had fixed beforehand, from the highest peaks of ZnO and MgO, r²SCAN's with a whole hole were 1.0 eV off on average, or 30% of the peaks' spacing, which misses our bar of 15%. That matched different peaks of MgO, so after seeing the spectra we set the scale here on ZnO alone. On it the miss is 0.5 eV (15%) with a whole hole in either functional, which is no fresh test. Half a hole does as well on the oxides, but gives no separate first peak in the hydroxide. The heights weren't checked, and we found no measured spectrum of a film like these or of a defect.", "series": "O K edges: oxygen vacancies in amorphous In–Ga oxide (In:Ga = 1:2)", "cell": {"name": "cell 7, site 131", "atoms_with_no_defect": "In24 Ga48 O108", "side_Å": 13.11, "film's_density_g/cm³": 5.82}, "charge": "0", "metals_about_the_vacant_site_in_the_perfect_film": "InGa2", "atoms_within_4_Å_of_the_defect_or_described_below,_by_their_numbers_in_this_cell,_xyz_in_Å": "the vacant site: 0.00 0.00 0.00; Ga 43: 0.85 -0.71 -0.97; In 15: 0.43 0.99 1.08; O 170: -1.57 0.20 1.86; Ga 63: -2.26 -1.01 0.59; O 140: -0.35 -1.92 -1.82; O 107: 1.23 0.44 -2.42; O 164: 2.14 -0.53 1.89; O 166: -1.29 -2.52 0.68; O 133: -1.31 1.51 -2.17; O 111: -1.50 2.52 0.79; O 146: -2.84 -0.62 -1.10; O 127: 2.27 -1.96 -0.82; Ga 38: 0.41 2.08 -2.51; In 3: -1.63 -0.50 -2.89; O 79: 1.72 2.56 1.43; O 118: 0.96 3.27 -1.23; Ga 25: -2.98 1.50 1.56; O 136: 3.65 1.02 -0.36; Ga 60: -0.41 -3.14 2.13; O 100: 0.53 0.76 3.72; Ga 65: 3.74 -0.23 1.06; In 0: -2.48 2.87 -1.15", "O": "atom 100", "is": "the most changed O within 4 Å", "neighbours_(and_how_many_O_each_metal_has)": "Ga at 1.87 Å (4 O), In at 2.06 Å (7 O), In at 2.18 Å (6 O)", "from_the_defect_Å": 3.84, "in_the_perfect_film": "Ga at 1.90 Å (4 O), In at 2.08 Å (7 O), In at 2.25 Å (6 O), In at 2.28 Å (6 O)", "moved_from_there_Å": 0.03, "initial-state_shift_in_r²SCAN_eV": 0.32, "of_which_the_change_from_the_perfect_film_eV": -0.32, "absorption_in_the_perfect_film": {"cross-section_in_Mb_at_every_0.5_eV_from_528_eV": {"r²SCAN, whole hole": "0.00 0.00 0.00 0.00 0.00 0.00 0.00 0.02 0.08 0.19 0.44 0.89 1.35 1.32 0.99 0.73 0.64 0.72 0.93 0.98 0.85 0.74 0.72 0.68 0.62 0.64 0.62 0.50 0.36 0.28 0.24 0.22 0.23 0.25 0.25 0.27 0.29 0.28 0.28 0.28 0.28", "r²SCAN, half a hole": "0.00 0.00 0.00 0.00 0.00 0.00 0.01 0.05 0.11 0.21 0.40 0.85 1.29 1.21 0.94 0.82 0.73 0.85 1.08 1.09 1.02 0.96 0.95 0.92 0.90 0.93 0.86 0.65 0.47 0.36 0.31 0.30 0.31 0.30 0.31 0.32 0.32 0.32 0.32 0.31 0.30", "LAK, whole hole": "0.00 0.00 0.00 0.00 0.00 0.00 0.00 0.03 0.09 0.20 0.44 0.89 1.32 1.30 0.99 0.74 0.66 0.74 0.90 0.91 0.78 0.69 0.67 0.63 0.58 0.59 0.60 0.50 0.36 0.28 0.24 0.22 0.23 0.24 0.25 0.27 0.29 0.28 0.27 0.27 0.27"}, "peaks_in_eV_(and_Mb)": {"r²SCAN, whole hole": "534.2 (1.40), 537.3 (0.99)", "r²SCAN, half a hole": "534.1 (1.32), 537.2 (1.11)", "LAK, whole hole": "534.2 (1.37), 537.2 (0.93)"}, "edge_eV": {"r²SCAN, whole hole": 532.65, "r²SCAN, half a hole": 532.66, "LAK, whole hole": 532.63}, "mean_energy_eV": {"r²SCAN, whole hole": 538.3, "r²SCAN, half a hole": 538.62, "LAK, whole hole": 538.27}}, "absorption_with_the_defect": {"cross-section_in_Mb_at_every_0.5_eV_from_528_eV": {"r²SCAN, whole hole": "0.00 0.00 0.00 0.00 0.00 0.00 0.01 0.07 0.15 0.29 0.62 1.01 1.18 1.08 0.85 0.76 0.80 0.86 0.84 0.76 0.72 0.69 0.68 0.65 0.65 0.66 0.60 0.48 0.37 0.27 0.22 0.23 0.24 0.25 0.25 0.27 0.28 0.28 0.30 0.31 0.31", "r²SCAN, half a hole": "0.00 0.00 0.00 0.00 0.00 0.01 0.03 0.08 0.15 0.31 0.64 0.97 1.05 0.98 0.88 0.88 0.92 0.95 0.93 0.94 0.91 0.89 0.88 0.88 0.91 0.92 0.83 0.65 0.46 0.34 0.31 0.31 0.31 0.29 0.29 0.30 0.31 0.32 0.33 0.33 0.33", "LAK, whole hole": "0.00 0.00 0.00 0.00 0.00 0.00 0.02 0.08 0.16 0.29 0.62 1.01 1.17 1.08 0.85 0.76 0.81 0.86 0.78 0.71 0.67 0.65 0.64 0.61 0.61 0.63 0.58 0.47 0.36 0.28 0.23 0.23 0.24 0.25 0.24 0.27 0.28 0.28 0.29 0.30 0.30"}, "peaks_in_eV_(and_Mb)": {"r²SCAN, whole hole": "534.0 (1.18), 536.6 (0.87)", "r²SCAN, half a hole": "533.9 (1.06), 536.4 (0.95), 540.3 (0.93)", "LAK, whole hole": "534.0 (1.17), 536.4 (0.86)"}, "edge_eV": {"r²SCAN, whole hole": 532.39, "r²SCAN, half a hole": 532.36, "LAK, whole hole": 532.38}, "mean_energy_eV": {"r²SCAN, whole hole": 538.25, "r²SCAN, half a hole": 538.54, "LAK, whole hole": 538.21}}, "change_from_the_perfect_film_eV": {"edge": {"r²SCAN, whole hole": -0.26, "r²SCAN, half a hole": -0.29, "LAK, whole hole": -0.25}, "mean energy": {"r²SCAN, whole hole": -0.05, "r²SCAN, half a hole": -0.08, "LAK, whole hole": -0.06}}, "run_times": ["r²SCAN ground state, with core levels and field gradients, in VASP, 2 runs (179 to 180 atoms): 566 to 574 s each on 16 vCPUs (Intel Xeon).", "r²SCAN single point with a core hole, and its absorption at that density, in VASP, 2 runs (179 to 180 atoms): 3,286 to 3,542 s each on 16 vCPUs (AMD EPYC).", "r²SCAN single point with half a core hole, and its absorption at that density, in VASP, 2 runs (179 to 180 atoms): 2,270 to 2,927 s each on 16 vCPUs (Intel Xeon).", "LAK single point with a core hole, and its absorption at that density, in VASP, 2 runs (179 to 180 atoms): 2,733 to 3,130 s each on 16 vCPUs (AMD EPYC).", "LAK ground state, with core levels and field gradients, in VASP, 2 runs (179 to 180 atoms): 872 to 935 s each on 16 vCPUs (AMD EPYC, Intel Xeon)."]}